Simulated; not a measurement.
{"formula": "CaBiMnO5", "space_group": "P2_1/c", "property": "magnetic ground state among collinear orders", "method": {"name": "r²SCAN+U (U = 1.7 eV on Mn)", "program": "dft", "known_error": "On oxides and halides with a U in our tests, it told rightly whether a magnet has a net moment or is an antiferromagnet in 158 of 184, missed measured ordered moments by 0.3 μB on average, and gave an order to 10 of 11 that really have none. Its competing phases and elements may have used any of our builds. Put on one zero, their energies agreed within 0.13 meV per atom in nine of ten, but about one magnetic run in fifty ended in another state."}, "notes": ["The moments are spins alone, and a site's is that within a sphere whose radius is about 0.4 of its atom's shortest bond.", "A label such as O5 counts that element's sites, in the structure's order.", "The values with spin–orbit coupling rest on a further run, with no atom moved and the spins started along c. All the others leave it out.", "In our tests on oxides, the gap in r²SCAN with a U missed measured ones by 0.5 eV on average, and was about as often too wide as too narrow."], "caution": "Some of these results are doubtful; see the notes after them.", "values": {"magnetic_order": "ferromagnetic", "kind_of_order_is_decided_in_this_method": false, "net_moment_μB_per_formula_unit": 2.0, "magnetisation_T": 0.19, "site_moments_μB": {"Mn": 1.54, "O5": 0.04}, "with_spin_orbit": {"sizes_of_spin_moments_μB": {"Mn": 1.54}, "net_spin_moment_μB_per_formula_unit": 2.0}, "without_it_on_the_same_k_points": {"sizes_of_spin_moments_μB": {"Mn": 1.54}, "net_spin_moment_μB_per_formula_unit": 2.0}, "list_of_orders": [{"order": "parallel spins", "energy_meV_per_magnetic_atom": 0}, {"order": "spins opposed in none of the Mn–Mn pairs at 4.00 Å, none at 4.70 Å and all at 4.97 Å", "energy_meV_per_magnetic_atom": 0.4}, {"order": "spins opposed in all of the Mn–Mn pairs at 4.00 Å, none at 4.70 Å and all at 4.97 Å", "energy_meV_per_magnetic_atom": 0.6}, {"order": "spins opposed in all of the Mn–Mn pairs at 4.00 Å, none at 4.70 Å and none at 4.97 Å", "energy_meV_per_magnetic_atom": 0.6}]}, "structure": {"cell": {"a": 5.676, "b": 11.724, "c": 8.02, "beta": 109.59}, "sites": [["Ca", "4e", 0.0498, 0.0921, 0.1915], ["Bi", "4e", 0.461, 0.0956, 0.8306], ["Mn", "4e", 0.3275, 0.6453, 0.0208], ["O", "4e", 0.193, 0.7245, 0.5064], ["O", "4e", 0.2588, 0.5632, 0.1742], ["O", "4e", 0.272, 0.0222, 0.0133], ["O", "4e", 0.2478, 0.5779, 0.8236], ["O", "4e", 0.3681, 0.1782, 0.4151]], "relaxed_in": "r²SCAN+U (U = 1.7 eV on Mn)", "starting_structure": "a calculated one from the Materials Project"}, "ground_state": {"method": "r²SCAN+U", "program": "dft", "energy_above_hull_meV_per_atom": 112}, "notes_on_the_results": {"notes": ["By their coarse meshes of k-points, the list's energies can be several meV off.", "The magnetic order is undecided, since the lowest states are too close to rank with confidence. The values are for one of them.", "This is the lowest state found from 14 collinear starts. The list's distances and energies, per Mn, are from rougher runs with fewer k-points, on the structure relaxed from parallel spins. In the rougher runs, an opposed order at +2.0 meV per Mn has a gap in r²SCAN+U that is 0.47 eV wider than parallel spins'. The list leaves out further states, from +1.1 up.", "The electrons with a U may settle in several states, and this is the lowest that a search found in this cell."]}}